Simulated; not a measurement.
{"formula": "Cu2ZnGeS4", "space_group": "Pmn2_1", "property": "point defect", "of": {"defect": "Cr on Zn's site"}, "method": {"name": "r²SCAN supercell at one k-point, searched from several starting structures in PBEsol, corrected for its size, and set against HSE06's band edges", "program": "VASP 6.6.1, with our DFT code for the band edges and the permittivity, and pydefect 0.10.1 for the correction", "known_error": "Twenty-nine levels of Ti to Cu, nearly all in tetrahedral semiconductors, were 0.2 eV from measured ones on average, but both in gaps of over 3.5 eV were 0.8 too high; formation energies were 0.5 eV off for Schottky and Frenkel pairs, nearly all in halides, and a like calculation of neutral oxygen vacancies was 0.8 eV off."}, "notes": ["Charges from +4 to −4 were calculated, in a supercell of 64 atoms whose images lie 11.6 Å apart. There, at one mean-value k-point, away from Γ, VASP relaxed 50 defect structures with PBEsol, and then, with r²SCAN, the best at each charge that the defect held. A relaxation stops, often at its first step in the second functional, once it is predicted to gain under 4 meV more in the first or 8 meV in the second, and that gain is counted. One that runs out of steps may have up to 50 meV left. The size correction (after Kumagai and Oba) uses a static permittivity of 9.3 to 10.2 by axis.", "Where Cr has a partly filled d or f shell, its levels are less sure, since r²SCAN misplaces such a shell.", "The remaining notes are on the crystal's structure and ground state.", "A real form can lie above another if it is made at high pressure or temperature. DFT can also misrank two forms, as r²SCAN puts rutile above anatase, and hcp Co above bcc.", "r²SCAN puts Cu's and Ag's filled d levels too high, so such a compound's gap is typically 0.6 to 1.1 eV too narrow, and can close."], "caution": "Some of these results are doubtful; see the notes after them.", "values": {"host_band_gap_eV": 1.77, "stable_charges": [1, 0, -1], "transition_levels": [{"charges": "+1/0", "above_valence_band_eV": 0.61, "below_conduction_band_eV": 1.16}, {"charges": "0/-1", "above_valence_band_eV": 1.42, "below_conduction_band_eV": 0.35}], "formation_energy_with_fermi_level_at_valence_band_top_eV": {"+2": 1.12, "+1": 0.56, "0": 1.18, "-1": 2.6}, "formation_energy_with_fermi_level_in_mid_gap_eV": 1.18, "growth_for_these_energies": {"favours_the_defect": "most", "chemical_potentials_from_elements_at_0_K_eV": {"Cr": -1.85, "Zn": -1.35}, "in_equilibrium_with": ["elemental Ge", "solid ZnS from the Materials Project", "solid Cu₅Ge₂S₇ (structure by analogy)", "solid ZnCr₂S₄ from the Materials Project"]}, "unpaired_electrons": {"+1": 3, "0": 4, "-1": 5}, "capture_of_a_carrier": {"charge_before": 1, "captures": "electron", "zero_phonon_line_eV": 1.16, "relaxation_energy_eV": 0.1, "mean_phonon_energy_meV": null, "huang_rhys_factor": null, "classical_barrier_to_nonradiative_capture_eV": null, "emission_peak_if_radiative_eV": 1.06, "emission_width_at_300_K_eV": 0.17}}, "structure": {"cell": {"a": 7.414, "b": 6.482, "c": 6.17}, "sites": [["Cu", "4b", 0.2492, 0.17, 0], ["Zn", "2a", 0, 0.3437, 0.4924], ["Ge", "2a", 0, 0.6672, 0.9924], ["S", "2a", 0, 0.341, 0.8723], ["S", "2a", 0, 0.678, 0.3571], ["S", "4b", 0.2441, 0.8379, 0.8686]], "relaxed_in": "r²SCAN", "starting_structure": "a calculated one from the Materials Project"}, "ground_state": {"method": "r²SCAN", "program": "our DFT code", "energy_above_hull_meV_per_atom": 6, "magnetic_order": "none"}, "notes_on_the_results": {"notes": ["Aligned by the mean electrostatic potential, HSE06's valence-band top lies 0.67 eV below r²SCAN's, and its conduction-band bottom 0.17 eV above r²SCAN's, whose gap is 0.93 eV with the supercell's settings. Unless it is said below, a deep level stays put while those edges move, so its depth changes by that edge's shift.", "At a charge of +1, with three unpaired electrons and 80% of the atoms' spin on one Cr, it has 4 S at 2.33 to 2.37 Å, where Zn had 4 S at 2.32 to 2.36 Å. At a charge of 0, with four unpaired electrons and 92% of the atoms' spin on one Cr, it has 4 S at 2.35 to 2.43 Å, where Zn had 4 S at 2.32 to 2.36 Å. At a charge of −1, with five unpaired electrons and 89% of the atoms' spin on one Cr, it has 4 S at 2.39 to 2.43 Å, where Zn had 4 S at 2.32 to 2.36 Å.", "At a charge of +1 the defect can capture an electron from the conduction-band bottom, which frees 1.16 eV. The atoms then move, by 1.3 amu^½ Å in mass-weighted distance, and give 0.10 eV to phonons, so the emission peaks at 1.06 eV. Of that relaxation, 0.04 eV is the correction for the cell's size, mostly for the ions' polarisation beyond it. The motion and its forces are only those within the cell. They relax too little within the cell for the phonons' energy to be told from noise, but by a classical estimate the band is 0.17 eV wide at half its height at 300 K. As it came, that energy is 35 meV, for a Huang–Rhys factor of 2.8, which is only for information. The two states' parabolas cross 2.9 eV up, which is the classical barrier to capture without light. Any error in HSE06's gap passes into these energies. This isn't the light of a transition within Cr's own d or f shells, which wasn't calculated. With so little relaxation the barrier can't be told from noise either. In our tests in GaN, this method's emission peaks were 0.15 to 0.9 eV too low.", "With the Fermi level at the valence-band top, the formation energy is 5.71 eV at a charge of −2, 8.02 eV at −3 and 10.30 eV at −4. By these runs those charges are never stable, and in a larger cell the defect may not keep them.", "At a charge of +2, where it isn't stable, the last carriers may be the band's own, which only so small a cell holds near the defect. The level (+1/0) lies inside r²SCAN's own valence band, and would leave the gap if it moved with that edge to HSE06's. Only the nearest neighbours are listed, so longer bonds may be left out.", "The remaining notes are on the crystal's structure and ground state.", "The crystal lies 6 meV per atom above another structure of this formula, one from our own calculations in space group I-4."]}, "run_times": {"this_property": ["Our DFT code, r²SCAN single point (16 atoms, 36 k-points): 16 s on 4 vCPUs (AMD EPYC).", "Our DFT code, HSE06 single point with band energies (16 atoms, 54 k-points, bands at 1 k-point): 2.0 min on 16 vCPUs (AMD EPYC).", "Our DFT code, r²SCAN single point with band energies (16 atoms, 64 k-points, bands at 4 k-points): 22 s on 4 vCPUs (AMD EPYC).", "Our DFT code, r²SCAN DFPT Γ-point phonons, permittivity and Born charges with their ground state (16 atoms, 96 k-points, 294-point k-mesh for the density and further k-points of its own for the field's response): 3.4 min on 16 vCPUs (AMD EPYC).", "pydefect, finite-size charge corrections, 52 runs: 2 to 3 s each on 4 vCPUs, summing to 1.8 min.", "Its runs, timed or not, include those on the perfect crystal, and any on an element, but not those behind its hull of competing phases."]}}